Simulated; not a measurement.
{"material": "amorphous Ti₇₀Nb₃₀ oxide", "family": "optical oxide films and glasses", "design": {"base": "Ti", "second": "Nb", "second_percent": 30, "third": null, "third_percent": 0, "fourth": null, "fourth_percent": 0}, "nominal_atomic_percent": {"Nb": 9.52, "O": 68.25, "Ti": 22.22}, "method": "One cell of this glass, which learned potentials quenched from the melt and DFT then relaxed. One cell's values scatter about the glass's. Springs kept the hot anions from pairing. So fast a quench leaves more disorder than a real glass has, and the composition may really crystallise or unmix. VASP then calculated the cells in r²SCAN+rVV10 at one k-point, without spin. A learned potential proposes how the ions follow a strain or a field, and directions in which it slides are pinned. That can leave one cell's modulus a fifth too high. The moduli are Voigt's averages, an upper bound. Neighbours are counted within 1.32 times the cation's usual distance to its three nearest anions, and their means are over the cations. The mean bond length averages each kind of bond's median. The formation energy is from the elements' crystals and molecules, with no correction. The electrons' responses are plain r²SCAN's. The spectrum is of independent electrons on a finer mesh, with the empty bands raised by HSE06's shift. Tauc's line is fitted where α is 30,000 to 200,000 per cm, and no gap is given where it ends well below the cells' lowest transitions. The index is at 633 nm, from ε∞ in a finite field, with that spectrum's dispersion.", "check_against_measurements": {"summary": "Against measurements on dense films and bulk glasses of oxides and oxynitrides, this method's mean error, and its root-mean-square error in a change, were: density 1% low and 5% (45 cases); Young's modulus 18% low and 21% (29 cases); index 1% high and 3% (34 cases); dielectric constant κ 3% low and 37% (76 cases); Tauc gap 13% low and 23% (31 cases, and 1 with no value). Over amorphous materials of all sorts, they were 1% high and 2% for 50 bond lengths, and 1% high and 13% for 53 coordination numbers. No formation energy or thermal conductivity was compared.", "properties": {"density": {"bar": "met", "least_change_taken_as_resolved": "12%"}, "Young's modulus": {"bar": "missed, with an error in a change of 21% (23% among films), against a bar of 11% and 64% for predicting no change", "least_change_taken_as_resolved": "26%"}, "refractive index": {"bar": "missed, with an error in a change of 4.1% among films, against a bar of 3.5% and 19% for predicting no change", "least_change_taken_as_resolved": "7%"}, "dielectric constant κ": {"bar": "missed, with an error in a change of 37% (45% among films), against a bar of 15% and 90% for predicting no change", "least_change_taken_as_resolved": "57%"}, "Tauc gap": {"bar": "missed, with an error in a change of 23%, against a bar of 9% and 39% for predicting no change", "least_change_taken_as_resolved": "26%"}, "mean bond length": {"bar": "missed, with an error in a change of 2.7% among films, against a bar of 2% and 22% for predicting no change", "least_change_taken_as_resolved": "4%"}, "mean coordination number": {"bar": "missed, with an error in a change of 13% (15% among films), against a bar of 10% and 69% for predicting no change", "least_change_taken_as_resolved": "17%"}}}, "atoms_in_the_cell": {"Nb": 10, "O": 71, "Ti": 23}, "density_g_per_cm3": 3.981, "youngs_modulus_gpa": 88.382, "mean_coordination": 5.515, "mean_bond_length_angstrom": 1.933, "formation_energy_ev_per_atom": -3.129, "static_dielectric_constant": 25.054, "refractive_index": 2.299, "tauc_gap_ev": 4.13, "bulk_modulus_gpa": 64.139, "shear_modulus_gpa": 34.787, "electronic_dielectric_constant": 4.983, "hse06_gap_between_levels_at_gamma_ev": 4.177, "failures": [], "structure_from_the_learned_potential": {"cubic_cell_side_angstrom": 10.964, "positions_angstrom": {"Nb": [[5.647, 0.498, 8.201], [6.834, 9.745, 5.617], [3.569, 7.384, 4.201], [3.678, 9.968, 10.833], [9.564, 5.007, 7.111], [3.106, 2.72, 2.401], [0.379, 0.785, 2.928], [6.229, 1.793, 3.954], [6.562, 6.389, 6.066], [2.314, 1.429, 6.187]], "O": [[1.847, 10.705, 7.407], [6.351, 2.518, 8.214], [7.121, 10.207, 9.058], [0.23, 8.459, 1.256], [9.15, 2.741, 7.065], [6.994, 0.388, 0.865], [3.068, 3.109, 6.03], [9.988, 0.637, 4.104], [1.682, 2.088, 8.004], [5.777, 2.908, 5.422], [10.424, 4.031, 0.755], [2.569, 8.574, 10.711], [5.244, 1.008, 10.012], [6.834, 10.908, 4.16], [2.668, 5.793, 5.357], [9.908, 4.29, 5.332], [4.006, 1.287, 7.621], [0.055, 6.068, 2.785], [7.478, 7.895, 9.992], [0.155, 8.784, 6.58], [10.251, 0.301, 7.729], [7.057, 0.721, 6.79], [5.334, 9.186, 0.332], [0.577, 10.56, 10.0], [7.101, 3.255, 0.021], [0.718, 5.977, 10.146], [8.215, 5.809, 0.635], [8.458, 4.46, 2.823], [1.678, 3.126, 10.224], [9.843, 8.99, 9.27], [4.324, 2.376, 1.087], [9.911, 8.331, 4.036], [6.586, 2.662, 2.389], [7.458, 4.627, 6.966], [8.474, 9.186, 6.535], [3.448, 6.885, 2.403], [4.166, 9.119, 3.827], [10.871, 6.388, 6.424], [4.22, 9.917, 8.842], [2.123, 1.516, 3.911], [10.486, 2.14, 9.733], [8.055, 2.232, 4.807], [3.207, 10.814, 5.494], [8.624, 9.367, 0.753], [3.358, 8.079, 6.216], [2.672, 0.786, 10.311], [6.371, 5.474, 9.504], [3.393, 10.608, 1.642], [1.504, 1.872, 1.544], [2.274, 5.982, 7.975], [8.906, 6.806, 8.141], [4.525, 1.16, 3.445], [5.575, 5.195, 1.554], [10.591, 0.339, 1.178], [5.051, 5.14, 6.904], [0.433, 1.862, 5.948], [3.973, 3.837, 3.668], [1.914, 8.365, 8.263], [2.562, 4.338, 1.596], [5.294, 9.997, 6.686], [6.486, 7.579, 7.383], [6.631, 8.13, 4.844], [10.795, 2.877, 3.325], [8.434, 6.461, 5.649], [3.578, 6.183, 10.501], [4.194, 3.703, 9.278], [1.345, 10.165, 3.243], [0.108, 4.125, 7.922], [5.099, 6.168, 4.67], [1.686, 7.762, 4.254], [9.199, 4.675, 9.259]], "Ti": [[9.898, 2.502, 4.947], [6.087, 1.883, 0.535], [8.025, 6.041, 9.844], [7.231, 4.484, 1.433], [10.305, 9.582, 0.208], [3.35, 9.636, 7.185], [3.969, 4.545, 5.374], [0.344, 7.819, 2.989], [3.029, 2.296, 9.284], [8.205, 8.515, 8.469], [5.642, 4.264, 8.435], [3.209, 10.652, 3.482], [9.739, 7.889, 5.751], [0.837, 1.295, 10.81], [2.176, 6.912, 9.608], [0.301, 9.856, 8.145], [7.031, 9.749, 10.907], [10.71, 2.064, 7.896], [3.852, 5.587, 1.201], [1.703, 7.069, 6.718], [10.21, 4.469, 2.485], [7.335, 2.6, 6.586], [0.018, 4.277, 9.995]]}}, "structure_relaxed_by_dft": {"cubic_cell_side_angstrom": 10.971, "positions_angstrom": {"Nb": [[5.622, 0.481, 8.186], [6.787, 9.761, 5.584], [3.622, 7.371, 4.203], [3.66, 10.013, 10.838], [9.579, 5.043, 7.098], [3.108, 2.676, 2.395], [0.36, 0.784, 2.953], [6.22, 1.813, 3.946], [6.582, 6.386, 6.065], [2.308, 1.416, 6.224]], "O": [[1.848, 10.705, 7.499], [6.338, 2.531, 8.207], [7.078, 10.223, 9.043], [0.257, 8.483, 1.264], [9.154, 2.757, 7.062], [7.062, 0.416, 0.75], [3.069, 3.086, 6.014], [9.978, 0.671, 4.148], [1.678, 2.084, 8.035], [5.769, 2.958, 5.421], [10.44, 4.06, 0.758], [2.558, 8.612, 10.647], [5.19, 1.026, 9.995], [6.848, 10.952, 4.136], [2.723, 5.719, 5.332], [9.956, 4.34, 5.353], [3.99, 1.299, 7.605], [0.078, 6.077, 2.792], [7.458, 7.919, 9.961], [10.959, 9.006, 6.568], [10.223, 0.354, 7.8], [7.005, 0.739, 6.754], [5.325, 9.237, 0.327], [0.532, 10.587, 10.045], [7.114, 3.276, 10.965], [0.715, 6.02, 10.129], [8.207, 5.844, 0.628], [8.488, 4.451, 2.816], [1.687, 3.151, 10.238], [9.825, 9.012, 9.292], [4.324, 2.331, 1.073], [9.947, 8.342, 4.027], [6.599, 2.628, 2.356], [7.494, 4.639, 6.943], [8.388, 9.203, 6.528], [3.483, 6.878, 2.398], [4.186, 9.119, 3.842], [10.945, 6.477, 6.49], [4.206, 9.917, 8.83], [2.124, 1.498, 3.914], [10.481, 2.188, 9.761], [8.044, 2.298, 4.808], [3.119, 10.766, 5.524], [8.613, 9.33, 0.771], [3.41, 8.001, 6.214], [2.643, 0.783, 10.334], [6.392, 5.485, 9.502], [3.344, 10.592, 1.659], [1.479, 1.861, 1.552], [2.415, 5.866, 8.044], [8.923, 6.841, 8.123], [4.521, 1.123, 3.464], [5.594, 5.167, 1.567], [10.562, 0.338, 1.213], [5.067, 5.119, 6.914], [0.429, 1.877, 5.975], [4.045, 3.765, 3.647], [1.884, 8.281, 8.166], [2.574, 4.322, 1.635], [5.253, 10.0, 6.673], [6.463, 7.55, 7.392], [6.597, 8.129, 4.835], [10.819, 2.887, 3.356], [8.468, 6.492, 5.663], [3.575, 6.197, 10.534], [4.208, 3.701, 9.344], [1.317, 10.166, 3.279], [0.131, 4.145, 7.93], [5.134, 6.114, 4.653], [1.737, 7.744, 4.237], [9.214, 4.707, 9.256]], "Ti": [[9.895, 2.512, 4.967], [6.104, 1.889, 0.492], [8.038, 6.072, 9.843], [7.258, 4.487, 1.419], [10.294, 9.589, 0.241], [3.305, 9.575, 7.204], [4.074, 4.455, 5.351], [0.375, 7.829, 2.997], [3.038, 2.297, 9.327], [8.222, 8.544, 8.449], [5.63, 4.268, 8.464], [3.195, 10.637, 3.509], [9.77, 7.941, 5.758], [0.793, 1.304, 10.83], [2.188, 6.921, 9.611], [0.264, 9.899, 8.154], [7.032, 9.734, 10.895], [10.725, 2.105, 7.914], [3.865, 5.567, 1.211], [1.857, 6.838, 6.715], [10.243, 4.474, 2.491], [7.338, 2.625, 6.602], [0.022, 4.303, 9.991]]}}, "run_times": ["melt and quench on the learned potential PET-MAD-S 1.6, 6 runs (101 to 104 atoms): 8,950 to 13,289 s each on 4 vCPUs (AMD EPYC).", "r²SCAN+rVV10 relaxation in VASP, 6 runs (101 to 104 atoms): 556 to 5,742 s each on 16 vCPUs (AMD EPYC, Intel Xeon).", "r²SCAN response to a field in VASP, 4 runs (101 to 104 atoms): 2,069 to 2,973 s each on 16 vCPUs (AMD EPYC, Intel Xeon).", "r²SCAN+rVV10 force constants in VASP, 4 runs (101 to 104 atoms): 619 to 1,450 s each on 16 vCPUs (AMD EPYC, Intel Xeon).", "r²SCAN+rVV10 elastic constants in VASP, 6 runs (101 to 104 atoms): 1,259 to 3,714 s each on 16 vCPUs (AMD EPYC, Intel Xeon).", "HSE06 levels in VASP, 4 runs (101 to 104 atoms): 225 to 266 s each on 16 vCPUs (AMD EPYC, Intel Xeon).", "r²SCAN optical spectrum in VASP, 4 runs (101 to 104 atoms): 647 to 1,047 s each on 16 vCPUs (AMD EPYC, Intel Xeon)."]}